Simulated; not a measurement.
{"formula": "Sr2Pd4AuAs3", "space_group": "P-4m2", "property": "orbital make-up of the electronic states", "method": {"name": "r²SCAN, with Löwdin's projections of the states", "program": "our DFT code", "known_error": "In our tests on 61 crystals, our DFT code and VASP agreed within 0.05 eV on a centre and 1 point on a share nine times in ten, but another choice of orbitals often changes a share by 10 to 60% of itself, and typically moves a centre by 0.1 eV, or by 0.3 for an early metal's d and 0.7 for a metal's p."}, "notes": ["Our DFT code projects the states on free atoms' orbitals, made orthogonal by Löwdin's method, and our own script averages over energy, so counts and shares are approximate.", "A shell's centre is the mean energy of the middle 80% of its filled states, over all its element's atoms, and its marks are the means around their 10% and 90% points. Its count includes its share of the bonds, so a formally empty shell has one too.", "Energies are from the Fermi level, and states are counted down to −12 eV, or −17 for As 4s and As 4p. A shell may have gaps between its marks, so its centre is a mean and needn't be a level. Weight in a distant band can pull a mark far out, and the centre too.", "Densities of states are of both spins, and are converged to about 5%, except beside narrow peaks and in dips. Those at the Fermi level are averaged over about 0.1 eV, so beside a steep edge they take in its tail.", "The rest of the states lies in shells that aren't named, such as most elements' outer s, or in no orbital, as between the atoms. Most metals' empty p shells aren't projected on, so their neighbours' counts and shares take in part of that weight.", "The empty d shell of Sr is projected on for the shares, and not for the counts.", "The d shell of Sr is wide enough to take in part of the neighbours' states, so its weight at the Fermi level can be too high.", "These states are calculated without spin–orbit coupling, which would split Au 5d."], "values": {"filled_shells": {"Pd 4d": {"electrons_per_atom": 9.4, "centre_eV": -3.22, "lower_mark_eV": -5.1, "upper_mark_eV": -1.4}, "Au 5d": {"electrons_per_atom": 9.8, "centre_eV": -4.37, "lower_mark_eV": -5.4, "upper_mark_eV": -2.0}, "As 4s": {"electrons_per_atom": 1.7, "centre_eV": -11.44, "lower_mark_eV": -12.0, "upper_mark_eV": -5.8}, "As 4p": {"electrons_per_atom": 3.9, "centre_eV": -3.55, "lower_mark_eV": -5.6, "upper_mark_eV": -0.6}}, "states_at_the_fermi_level_per_eV_per_atom": 0.43, "mean_states_per_eV_per_atom_in_ranges_from_the_fermi_level": {"−1.5 to 0 eV": 0.56, "−0.3 to 0 eV": 0.46, "0 to 0.3 eV": 0.47, "0 to 1.5 eV": 0.36}, "shares_at_the_fermi_level_percent": {"As 4p": 37, "Pd 4d": 34, "Sr 4d": 14, "As 4s": 3, "Au 5d": 2, "the rest": 10}, "states_at_the_fermi_level_per_eV_per_atom_of_its_element": {"Sr 4d": 0.31, "Pd 4d": 0.37, "Au 5d": 0.1, "As 4s": 0.042, "As 4p": 0.54}}, "structure": {"cell": {"a": 4.478, "c": 10.116}, "sites": [["Sr", "2g", 0, 0.5, 0.253], ["Pd", "1a", 0, 0, 0], ["Pd", "1b", 0.5, 0.5, 0], ["Pd", "2g", 0, 0.5, 0.6371], ["Au", "1c", 0.5, 0.5, 0.5], ["As", "1d", 0, 0, 0.5], ["As", "2g", 0, 0.5, 0.8775]], "relaxed_in": "r²SCAN", "starting_structure": "a calculated one from the Alexandria database"}, "ground_state": {"method": "r²SCAN", "program": "our DFT code", "energy_above_hull_meV_per_atom": 68, "magnetic_order": "none"}, "notes_on_the_results": {"notes": ["Within 1.5 eV of the Fermi level the density of states, per eV and atom and averaged over about 0.1 eV, is highest (0.73) at −0.90 eV. Within 1.5 eV of the Fermi level it is lowest (0.26) at +0.65 eV."]}, "run_times": {"this_property": ["Our DFT code, r²SCAN single point with density of states, 2 runs (10 atoms, 256 k-points, 1,575-point k-mesh for the density of states): 45 to 48 s each on 16 vCPUs.", "Of these, the runs added for the analysis of the shells (methods run: r²SCAN) used 12 vCPU-minutes.", "Of these, the runs added for the analysis of the Fermi level (methods run: r²SCAN) used 13 vCPU-minutes.", "A calculation may also rest on runs that weren't added for it."]}}